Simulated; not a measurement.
{"formula": "LaTeF", "space_group": "P6_3/mmc", "property": "band gap under pressure", "method": {"name": "r²SCAN, from cells of slightly less and more volume with the shape and atoms relaxed, at 0 K", "program": "dft", "known_error": "In our tests of r²SCAN on nine mostly stiff crystals without moments, the gap's dE/d ln V was on average 1.0 eV from the measured one and its dE/dP 7 meV per GPa, though a soft crystal's error per GPa can be many times that."}, "notes": ["The slopes leave out spin–orbit coupling, which can change them.", "The remaining notes are on the crystal's structure and ground state.", "The gap in r²SCAN is typically 20 to 30% too narrow, by our tests.", "With spin–orbit coupling a gap in r²SCAN is usually too narrow, so it needn't be nearer the real one than the gap without."], "structure": {"cell": {"a": 4.312, "c": 9.073}, "sites": [["La", "2c", "1/3", "2/3", 0.25], ["Te", "2a", 0, 0, 0], ["F", "2d", "1/3", "2/3", 0.75]], "relaxed_in": "r²SCAN", "starting_structure": "a calculated one, made by putting other elements into a structure from the Materials Project or the Crystallography Open Database and relaxing it with the learned potential PET-OMat"}, "values": {"gap_slope_with_pressure_meV_per_GPa": -16.2, "gap_slope_with_log_volume_eV": 1.17, "least_direct_gap_slope_with_log_volume_eV": 1.17, "hydrostatic_bulk_modulus_GPa": 72.2}, "ground_state": {"method": "r²SCAN", "program": "dft", "energy_above_hull_meV_per_atom": 9, "band_gap_eV": 1.27, "band_gap_with_spin_orbit_eV": 1.01, "magnetic_order": "none"}, "notes_on_the_results": {"notes": ["With 2% less and more volume (steps of 0.02 in ln V), and the shape and atoms relaxed, the pressure changes by +1.51 and −1.38 GPa, which is a bulk modulus of 72.2 GPa. Each 1% of volume changes a by 0.28% and c by 0.43%.", "The r²SCAN gap changes by −26 meV when squeezed and by +21 meV when stretched, so dE/d ln V is 1.17 eV and dE/dP is −16.2 meV per GPa.", "The gap stays direct, so the least direct gap has nearly the same slope.", "The remaining notes are on the crystal's structure and ground state.", "The crystal lies 9 meV per atom above another structure of this formula, one from OQMD in space group P-6m2."]}, "run_times": {"this_property": ["r²SCAN relaxation in a fixed cell, 5 runs (6 atoms, 324 k-points, 1 step): 9 to 11 s each on 4 vCPUs (AMD EPYC), summing to 52 s.", "r²SCAN single point with band energies, 3 runs (6 atoms, 81 k-points, bands at 39 k-points): 9 to 10 s each on 4 vCPUs (AMD EPYC), summing to 29 s.", "Together these used 5.4 vCPU-minutes."]}}